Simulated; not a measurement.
{"property": "capture of carriers at a defect's level", "host": "Hf₀.₅Zr₀.₅O₂ in hafnia's polar orthorhombic form, with Hf and Zr in alternate (001) planes", "formula": "HfZrO4", "space_group": "Pc", "defect": "N on a site of O next to Ta on a site of Hf", "symbol": "N_O–Ta_Hf", "level": "(+1/0)", "lies_on": "site 3 of O's 4 kinds (2 Hf and 2 Zr at a mean 2.19 Å in the crystal)", "method": "Every value is calculated by DFT, and not measured, in our plane-wave PAW DFT code. Each is under its method's name: the screened hybrid HSE06; DD-r²SCAN, which is r²SCAN with a share of 1/ε∞ = 0.205 of unscreened exact exchange; the middle-range hybrid HISS; or plain r²SCAN, whose gap is too narrow. The cell has 144 sites, on r²SCAN's lattice, with one mean-value k-point and smooth cutoffs centred on 510 eV (HSE06 and HISS) and 540 eV (DD-r²SCAN and r²SCAN). Each charge's start came from a search of many sites, shapes and spins in r²SCAN and HSE06, on an earlier build. HSE06 relaxed those starts. To find two states that a downhill path joins, one charge's structure is then given the other charge and relaxed. Each method relaxed both states at those spins, and followed each along the line through the minima, with closed shells kept unpolarised. Lower electronic states were searched for at both minima's structures, and not at the other points. The points take a looser SCF tolerance than the default, which moved a test's energy by under 0.2 meV. Where the carrier leaves its orbital on the defect, the difference of the two curves is extended as a straight line. Levels have Kumagai and Oba's correction (Phys. Rev. B 89, 195205), and count from that method's own band edges. The ions beyond the cell are added, as a second vibration that a point charge displaces, to the relaxation energies, Huang–Rhys factors, light, barriers and cross-sections. Cross-sections follow Alkauskas, Yan and Van de Walle (Phys. Rev. B 90, 075202), on each method's anharmonic curves. All take HSE06's electron–phonon coupling with the bands within 26 meV of the edge, uncorrected for the cell's charge, and a point charge's Sommerfeld factor at HSE06's harmonic mean mass. That analysis is by our own code. There is no spin–orbit coupling, dispersion term, vibrational entropy or narrowing of the gap by vibrations.", "lab_check": {"result": "This kind missed most of the marks that were set before it was compared with measurements. Only its levels passed. The figures are HSE06's, mostly for Si, Ge and GaN, and no gate oxide or silicon nitride was checked.", "levels": "Passed in HSE06 and DD-r²SCAN, and missed in the other two. 55 of 57 were found, and missed by 0.13 eV on average (10% of the gap), and by up to 0.67. DD-r²SCAN's missed by 0.13, HISS's by 0.18 and r²SCAN's by 0.28. Differences within a host missed by 0.14 eV, which is 90% of their mean size, though those over 0.2 eV had the right sign in 93% of pairs. The only three in oxides (Ga₂O₃ and ZnO) were all about 0.4 eV too shallow (34 to 71% of their depth). HSE06's gaps of GaN and AlN are 8% too narrow, and the other hybrids' 5 to 16% too wide. Oxides' gaps may be further off.", "relaxation_energies": "Missed. 20 were too large by 0.17 eV on average (53% of the measured mean), as an offset and not a factor, and the other hybrids' were larger still. In GaN about 0.07 eV of that comes from how the measured ones are defined. Changes within a host were good to 28%, and those over 0.1 eV had the right sign in 96% of pairs. Ten phonon energies were 37% too low, largely as they leave out the ions beyond the cell.", "light": "Missed. All 16 energies were too low, by 0.45 eV on average (17%; DD-r²SCAN's missed by 12% and HISS's by 11%) and by up to 1.3 in ZnO, though changes over 0.2 eV within a host all had the right sign. Ten widths in GaN were within 11% on average, but their order was unreliable.", "cross_sections": "Missed badly. 30 of 44 got a value. The 16 that release under three times their relaxation energy were off by a median factor of 10, and by up to 10⁵. The other 14 were off by a median factor of about 6,000, and by up to 10¹⁰ or more, nearly all too low, as were all 7 at attractive centres.", "barriers": "Missed. The cross-sections' own had a value for only 11, which missed by 0.02 eV on average, or as much as their size. Of the 16 classical barriers on the curves, 8 were under 0.1 eV, and the rest were 0.12 to 2.3 eV. So a high barrier or a small cross-section here doesn't show that the real capture is slow."}, "known_error": "A random sample, of 69 levels of 25 defects, was repeated in HSE06 in a cell about twice as large, at one k-point. In gaps over 2 eV the levels moved by 0.3% of the gap on average, the relaxation energies by 1.5% of their mean and the barriers by 5% of theirs. In narrower gaps those were 1.3%, 7% and 27%, the last mostly in a few cases. Cross-sections typically moved under twofold, but at worst by over 10⁵ (in Ge). By the later, fuller set of those repeats, about one in nine distances between the minima, and one in seven Huang–Rhys factors, moved by 10% or more. Searching 26 crossings in all coordinates changed their barriers by about 20% of their mean, and lowered 5 by over 0.1 eV. In a small cell, VASP's HSE06 repeated 172 sums of the two relaxation energies to 0.3% of their mean in the wider gaps, and to 0.5% in the narrower. In one more it ended in another electronic state, and was 55% higher. A barrier that rests on an extended curve is rough. Searching 61 defects again, with three times the random moves, found a lower state at 7 of their 183 stable charges (4%).", "definitions": "Q is the mass-weighted distance along the straight line from the higher charge's minimum (x = 0) to the lower's (x = 1). A charge's relaxation energy is its energy at the other's structure above its own minimum. Its phonon energy is from the cell's curvature along Q about that minimum, and its Huang–Rhys factor counts the phonons in its relaxation. A barrier on the curves is the least classical energy at which the two states meet, with the carrier at its band's edge. Tunnelling or a crossing off the line can make a real activation energy far lower, and a repulsive centre's field adds to it. Marcus's is (released − λ)²/4λ, for the mean relaxation energy λ, where the two are within twofold. A capture is inverted if it releases more than the final charge's relaxation energy. Light's energies are vertical ones, between the level and that band's edge. They're given where they lie in the gap and both charges keep the carrier on the defect, and don't show that it glows. A width is at half height, for a Gaussian. It takes one vibration along the line for all those in the cell, and so is narrower than they would give wherever soft and stiff ones both take part. A cross-section is for direct capture by many phonons alone, into one final structure, and is the coefficient over √(3kT/m), with the density-of-states mass. It leaves out capture through excited or hydrogen-like states, other vibrations, Auger capture and light, so a real one can be far larger. The carrier is taken to be in its band, though many oxides trap holes by themselves. A host's atom between the sites, with an empty site beside it, has sometimes just swung aside by about 1 Å, with its bonds whole. A small v is a vacancy.", "notes_with_values_in_HSE06_unless_they_name_another_method": ["In this host HSE06 traps a hole with no defect, about 0.35 eV from its band's edge. So a defect binds one only by as much as its level is deeper than that.", "Some of these results are doubtful; see the notes after them."], "band_gap_eV": {"HSE06": 5.62, "DD-r²SCAN": 6.33, "HISS": 6.49, "r²SCAN": 4.47}, "level_above_valence_band_eV": {"HSE06": 1.17, "DD-r²SCAN": 1.59, "HISS": 1.76, "r²SCAN": 0.51}, "distance_between_the_minima_u½Å": {"HSE06": 2.71, "DD-r²SCAN": 2.74, "HISS": 2.81, "r²SCAN": 2.48}, "longest_move_of_an_atom_Å": {"HSE06": 0.12, "DD-r²SCAN": 0.12, "HISS": 0.13, "r²SCAN": 0.11}, "part_of_each_relaxation_energy_from_ions_beyond_the_cell_eV": 0.29, "states": [{"charge": 1, "net_spin_μB": 1, "structure_in_HSE06": "One Ta lies on a 7-fold site of Hf, with 6 O at 1.92 to 2.27 Å and 1 N at 2.05 Å. One N lies on a 4-fold site of O, with 1 Ta at 2.05 Å, 2 Zr at 2.20 to 2.43 Å, 1 Hf at 2.27 Å and 7 O at 2.42 to 2.83 Å. Those two atoms are 2.05 Å apart.", "relaxation_is_a_rough_one_from_an_extended_curve_in": "r²SCAN", "relaxation_energy_eV": {"HSE06": 1.07, "DD-r²SCAN": 1.13, "HISS": 1.24, "r²SCAN": 0.87}, "phonon_energy_meV": {"HSE06": 30, "DD-r²SCAN": 31, "HISS": 32, "r²SCAN": 29}, "Huang_Rhys_factor": {"HSE06": 29.0, "DD-r²SCAN": 31.0, "HISS": 34.0, "r²SCAN": 23.0}}, {"charge": 0, "net_spin_μB": 0, "structure_in_HSE06": "One N lies on a 4-fold site of O, with 1 Ta at 1.97 Å, 2 Zr at 2.11 to 2.22 Å, 1 Hf at 2.26 Å and 5 O at 2.49 to 2.72 Å. Those two atoms are 1.97 Å apart.", "relaxation_energy_eV": {"HSE06": 1.2, "DD-r²SCAN": 1.25, "HISS": 1.33, "r²SCAN": 1.06}, "phonon_energy_meV": {"HSE06": 34, "DD-r²SCAN": 34, "HISS": 35, "r²SCAN": 33}, "Huang_Rhys_factor": {"HSE06": 31.0, "DD-r²SCAN": 32.0, "HISS": 34.0, "r²SCAN": 27.0}}], "electron_capture": {"reaction": "N_O–Ta_Hf(+1) + e⁻ → N_O–Ta_Hf(0)", "centre": "attractive", "energy_released_eV": {"HSE06": 4.45, "DD-r²SCAN": 4.74, "HISS": 4.74, "r²SCAN": 3.96}, "barrier_on_the_curves_eV": {"DD-r²SCAN": "over 2.5"}, "Marcus's_barrier_eV": {"HSE06": 2.42, "DD-r²SCAN": "over 2.5", "HISS": 2.31, "r²SCAN": 2.33}, "emitted_light_eV": {"HSE06": 3.25, "DD-r²SCAN": 3.49, "HISS": 3.4, "r²SCAN": 2.9}, "its_width_at_0_K_eV": {"HSE06": 0.54, "DD-r²SCAN": 0.55, "HISS": 0.57, "r²SCAN": 0.52}, "absorbed_light_that_frees_the_carrier_eV": {"HSE06": 5.52, "DD-r²SCAN": 5.88, "HISS": 5.98}, "doubts_on_the_cross_section": "In HSE06 the capture releases over three times its relaxation energy, where one vibration gives far too little, and other routes usually take over. An attractive centre often captures much faster through its hydrogen-like states.", "direct_multiphonon_cross_section_at_300_K_cm²": {"HSE06": "under 1e-24", "DD-r²SCAN": "under 1e-24", "HISS": "under 1e-24", "r²SCAN": "under 1e-24"}, "in_HSE06": {"coupling_eV_per_u½Å": 0.012, "coupling_taken_at": "N_O–Ta_Hf(0)", "Sommerfeld_factor_at_300_K": 9.2}}, "hole_capture": {"reaction": "N_O–Ta_Hf(0) + h⁺ → N_O–Ta_Hf(+1)", "centre": "neutral", "energy_released_eV": {"HSE06": 1.17, "DD-r²SCAN": 1.59, "HISS": 1.76, "r²SCAN": 0.51}, "barrier_rests_on_an_extended_curve_in": "HSE06, DD-r²SCAN and r²SCAN", "barrier_on_the_curves_eV": {"HSE06": 0.0, "DD-r²SCAN": 0.06, "HISS": 0.06, "r²SCAN": 0.04}, "Marcus's_barrier_eV": {"HSE06": 0.0, "DD-r²SCAN": 0.03, "HISS": 0.04, "r²SCAN": 0.05}, "emitted_light_eV": {"HSE06": 0.1, "DD-r²SCAN": 0.46, "HISS": 0.51}, "absorbed_light_that_frees_the_carrier_eV": {"HSE06": 2.37, "DD-r²SCAN": 2.84, "HISS": 3.09, "r²SCAN": 1.57}, "doubts_on_the_cross_section": "The coupling along the line is very weak, as it is where symmetry forbids it, so other vibrations, or a band just past the edge, may carry the capture.", "direct_multiphonon_cross_section_at_300_K_cm²": {"HSE06": 2.7e-17, "DD-r²SCAN": 7.5e-18, "HISS": 6.1e-18, "r²SCAN": 5.5e-18}, "its_range_among_the_hybrids_in_decades": 0.6, "in_HSE06": {"coupling_eV_per_u½Å": 0.0011, "coupling_taken_at": "N_O–Ta_Hf(+1)", "Sommerfeld_factor_at_300_K": 1.0, "coefficient_at_300_K_cm³_per_s": 2e-10, "cross_section_cm²": {"150 K": 4.1e-17, "450 K": 2e-17}, "its_activation_energy_near_300_K_eV": -0.02}}, "agreement_between_methods": {"the_level_lies": {"in the gap's lower half": "HSE06, DD-r²SCAN, HISS and r²SCAN"}, "the_lower_barrier_on_the_curves_is": {"the hole's": "HSE06, DD-r²SCAN, HISS and r²SCAN"}, "the_electron's_capture_is": {"inverted": "HSE06, DD-r²SCAN, HISS and r²SCAN"}, "the_hole's_capture_is": {"inverted": "HSE06, DD-r²SCAN and HISS", "not inverted": "r²SCAN"}, "range_of_λ_among_the_hybrids_as_percent_of_its_mean": 13}, "atoms_in_HSE06": {"orbital_that_takes_the_carrier": "By Löwdin's projections at x = 0.5 and one k-point, which can make like atoms differ, it has 55% on N1 (mostly p), 7% on O4 (mostly p) and 5% on O9 (mostly p), and 2% on the half of the atoms that is furthest from the defect.", "bonds_and_near_distances_that_change_most_Å_from_+1_to_0": ["Zr2–N1 2.433 → 2.220", "Zr2–O10 1.988 → 2.075", "Zr1–N1 2.199 → 2.112", "Ta1–N1 2.052 → 1.966", "O4–Hf2 2.121 → 2.042", "O3–Ta1 2.025 → 2.102"], "columns": "atom | place at x = 0, in Å from the defect's middle | move to x = 1, in Å | moments at x = 0 and 1, in μB | Bader charges likewise", "nearest_atoms": ["Ta1 | -0.50 0.68 0.58 | 0.07 -0.06 -0.07 | 0.01 0.00 | 3.05 3.01", "N1 | 0.50 -0.68 -0.58 | 0.03 0.06 -0.09 | 0.64 0.00 | -1.27 -1.67", "O1 | -1.32 2.26 -0.14 | -0.01 -0.02 -0.03 | 0.00 0.00 | -1.32 -1.34", "O2 | -1.78 -0.30 1.79 | 0.01 -0.01 -0.03 | 0.00 0.00 | -1.36 -1.36", "O3 | 0.03 1.67 2.27 | 0.01 -0.01 0.01 | 0.00 0.00 | -1.34 -1.35", "O4 | 1.22 1.59 -0.16 | 0.01 0.12 0.02 | 0.08 0.00 | -1.33 -1.35", "Zr1 | -0.81 -1.69 -2.04 | 0.03 0.02 0.07 | 0.03 0.00 | 2.70 2.70", "O5 | -2.06 -0.28 -0.68 | -0.01 -0.02 -0.01 | 0.01 0.00 | -1.36 -1.36", "O6 | 0.78 -0.67 1.87 | 0.00 0.01 -0.04 | 0.01 0.00 | -1.36 -1.36", "Hf1 | 2.18 -1.69 0.57 | -0.03 0.03 -0.04 | 0.01 0.00 | 2.76 2.75", "Zr2 | 1.87 0.70 -2.04 | -0.06 -0.06 0.07 | 0.04 0.00 | 2.72 2.71", "O7 | 0.80 -0.68 -3.24 | -0.01 0.00 -0.04 | 0.01 0.00 | -1.38 -1.38", "O8 | 3.18 -0.34 -0.74 | 0.05 0.02 0.01 | 0.01 0.00 | -1.38 -1.39", "O9 | -1.33 -2.66 -0.19 | -0.07 -0.07 0.01 | 0.06 0.00 | -1.36 -1.38", "Hf2 | 2.17 3.35 0.55 | 0.00 0.03 0.01 | 0.01 0.00 | 2.79 2.78", "O10 | 2.69 2.37 -2.75 | -0.01 0.01 0.04 | 0.01 0.00 | -1.35 -1.37"]}, "curves_in_HSE06": {"columns": "x | Q in u½Å | the cell's energy in eV above its own minimum, of N_O–Ta_Hf(+1) | of N_O–Ta_Hf(0). Brackets mark a point that the curve leaves out, as one charge's electrons are changing their state there or before it, and a dash one that wasn't obtained.", "points": ["-1.81 | -4.89 | 2.600 | 6.492", "-1.32 | -3.59 | 1.399 | 4.574", "-0.87 | -2.35 | 0.599 | 3.026", "-0.42 | -1.13 | 0.140 | 1.797", "0.00 | 0.00 | 0.000 | 0.918", "0.25 | 0.68 | 0.050 | 0.526", "0.50 | 1.35 | 0.199 | 0.238", "0.75 | 2.03 | 0.444 | 0.061", "1.00 | 2.71 | 0.780 | 0.000", "1.38 | 3.74 | (1.391) | 0.149", "1.76 | 4.77 | – | 0.614", "2.13 | 5.77 | – | 1.417", "2.51 | 6.79 | – | 2.622"]}, "host_crystal": {"primitive_cell_Å": ["0.0000 5.0511 0.0000", "-0.0077 0.0000 5.0781", "5.2654 0.0000 -0.0080"], "supercell_matrix": [[-2, 1, -1], [1, -2, -1], [-1, -2, 1]], "nearest_image_Å": 12.5, "means_over_directions_in_r²SCAN": {"optical_permittivity": 4.88, "static_permittivity": 23.6, "mean_longitudinal_optical_phonon_meV": 83}, "masses_of_one_band_and_valley_in_HSE06": {"electron": {"density_of_states": 1.8, "harmonic_mean": 1.8}, "hole": {"density_of_states": 2.5, "harmonic_mean": 1.7}}}, "notes_on_the_results": {"notes_with_values_in_HSE06_unless_they_name_another_method": ["This N_O–Ta_Hf(+1) lies 0.44 eV above the lowest that was found at that charge, which lies on site 2 of O's 4 kinds (2 Hf and 1 Zr at a mean 2.11 Å in the crystal). The level between the two charges' lowest states, which needs a change of site, is at 1.60 eV from the valence band's edge.", "N_O–Ta_Hf(+1) is never the lowest charge (a negative U), by at least 0.03 eV: +2 and 0 are equal at 1.64 eV from the valence band's edge, though their lowest states and its own aren't all on one kind of site."]}, "run_times": ["HSE06 relaxation and search for lower electronic states in our DFT code, 4 runs (144 atoms): 33 to 49 s each on one H100.", "HSE06 in our DFT code: both charges' relaxations, the points of both curves, and the searches for lower electronic states (144 atoms): 240 s on one H100.", "HSE06 relaxation of the perfect supercell, and band edges in the primitive cell, in our DFT code (144 atoms): 24 s on one H200.", "HSE06 electron–phonon couplings with the band edges in our DFT code (144 atoms): 170 s on one H100.", "DD-r²SCAN in our DFT code: both charges' relaxations, the points of both curves, and the searches for lower electronic states (144 atoms): 294 s on one H100.", "DD-r²SCAN relaxation of the perfect supercell, and band edges in the primitive cell, in our DFT code (144 atoms): 24 s on one H200.", "HISS in our DFT code: both charges' relaxations, the points of both curves, and the searches for lower electronic states (144 atoms): 341 s on one H100.", "HISS relaxation of the perfect supercell, and band edges in the primitive cell, in our DFT code (144 atoms): 34 s on one H200.", "r²SCAN in our DFT code: both charges' relaxations, the points of both curves, and the searches for lower electronic states (144 atoms): 1,309 s on 32 vCPUs (AMD EPYC 9755).", "r²SCAN relaxation of the perfect supercell, and band edges in the primitive cell, in our DFT code (144 atoms): 17 s on 32 vCPUs (AMD EPYC)."]}